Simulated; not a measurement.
{"formula": "CaSnS2F", "space_group": "P4/nmm", "property": "orbital make-up of the electronic states", "method": {"name": "r²SCAN+rVV10, with Löwdin's projections of the states", "program": "our DFT code", "known_error": "In our tests on 61 crystals, our DFT code and VASP agreed within 0.05 eV on a centre and 1 point on a share nine times in ten, but another choice of orbitals often changes a share by 10 to 60% of itself, and typically moves a centre by 0.1 eV, or by 0.3 for an early metal's d and 0.7 for a metal's p."}, "notes": ["Our DFT code projects the states on free atoms' orbitals, made orthogonal by Löwdin's method, and our own script averages over energy, so counts and shares are approximate.", "A shell's centre is the mean energy of the middle 80% of its filled states, over all its element's atoms, and its marks are the means around their 10% and 90% points. Its count includes its share of the bonds, so a formally empty shell has one too.", "What a shell has below the lowest energy that is counted, as in the 2s bands of N, O and F, is left out, so its count can be short.", "Energies are from the Fermi level, and states are counted down to −12 eV, or −17 for Sn 5s. A shell may have gaps between its marks, so its centre is a mean and needn't be a level. Weight in a distant band can pull a mark far out, and the centre too.", "Densities of states are of both spins, and are converged to about 5%, except beside narrow peaks and in dips. Those at the Fermi level are averaged over about 0.1 eV, so beside a steep edge they take in its tail.", "The rest of the states lies in shells that aren't named, such as most elements' outer s, or in no orbital, as between the atoms. Most metals' empty p shells aren't projected on, so their neighbours' counts and shares take in part of that weight.", "The empty d shell of Ca is projected on for the shares, and not for the counts.", "The d shell of Ca is wide enough to take in part of the neighbours' states, so its weight at the Fermi level can be too high.", "These states are calculated without spin–orbit coupling, which would split Sn 5p."], "values": {"filled_shells": {"Sn 5s": {"electrons_per_atom": 1.5, "centre_eV": -6.91, "lower_mark_eV": -12.9, "upper_mark_eV": -1.0}, "Sn 5p": {"electrons_per_atom": 1.4, "centre_eV": -3.79, "lower_mark_eV": -6.0, "upper_mark_eV": -1.2}, "S 3p": {"electrons_per_atom": 4.8, "centre_eV": -2.84, "lower_mark_eV": -5.9, "upper_mark_eV": -1.2}, "F 2p": {"electrons_per_atom": 5.8, "centre_eV": -5.31, "lower_mark_eV": -6.1, "upper_mark_eV": -4.3}}, "states_at_the_fermi_level_per_eV_per_atom": 0.13, "mean_states_per_eV_per_atom_in_ranges_from_the_fermi_level": {"−1.5 to 0 eV": 0.29, "−0.3 to 0 eV": 0.13, "0 to 0.3 eV": 0.14, "0 to 1.5 eV": 0.13}, "shares_at_the_fermi_level_percent": {"S 3p": 42, "Sn 5s": 29, "Sn 5p": 20, "Ca 3d": 1, "the rest": 7}, "states_at_the_fermi_level_per_eV_per_atom_of_its_element": {"Ca 3d": 0.006, "Sn 5s": 0.18, "Sn 5p": 0.13, "S 3p": 0.13, "F 2p": 0.003}}, "structure": {"origin_choice": 2, "cell": {"a": 3.761, "c": 14.019}, "sites": [["Ca", "2c", 0.25, 0.25, 0.0967], ["Sn", "2c", 0.25, 0.25, 0.6426], ["S", "2c", 0.25, 0.25, 0.396], ["S", "2c", 0.25, 0.25, 0.814], ["F", "2a", 0.75, 0.25, 0]], "relaxed_in": "r²SCAN+rVV10", "starting_structure": "a calculated one from the Alexandria database"}, "ground_state": {"method": "r²SCAN+rVV10", "program": "our DFT code", "energy_above_hull_meV_per_atom": 45, "magnetic_order": "none"}, "notes_on_the_results": {"notes": ["Within 1.5 eV of the Fermi level the density of states, per eV and atom and averaged over about 0.1 eV, is highest (0.71) at −1.15 eV. Within 1.5 eV of the Fermi level it is lowest (0.045) at the upper end of that range."]}, "run_times": {"this_property": ["Our DFT code, r²SCAN+rVV10 single point with density of states, 2 runs (10 atoms, 300 k-points, 1,620-point k-mesh for the density of states): 15 s each on 16 vCPUs (AMD EPYC).", "Of these, the runs added for the analysis of the shells (methods run: r²SCAN+rVV10) used 4.0 vCPU-minutes.", "Of these, the runs added for the analysis of the Fermi level (methods run: r²SCAN+rVV10) used 4.0 vCPU-minutes.", "A calculation may also rest on runs that weren't added for it."]}}